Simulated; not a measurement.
{"formula": "Al8C3N4", "space_group": "R-3m", "property": "dilute substitutional solute", "of": {"solute": "Te"}, "method": {"name": "r²SCAN supercell, relaxed in a fixed cell and corrected for its strain", "program": "dft", "known_error": "In pure non-magnetic metals, plain r²SCAN missed 22 measured heats of solution by 0.13 eV on average and up to 0.5, 32 changes of volume by 0.6 Å³ and up to 3.8, with transition metals' the worst, and 18 bindings with a vacancy by 0.07 eV and up to 0.2, and all three heats at saturation were 0.3 to 0.7 eV too high; no compound was checked."}, "notes": ["One atom of Te took the place of one of N or C or Al in a supercell of 105 atoms that repeats every 8.5 Å, and the atoms were relaxed in the fixed cell. Each of eight unlike sites was calculated.", "An element's sites are numbered in the order in which the structure lists them."], "values": {"replaces": "N", "site": ["N", "6c", 0, 0, 0.0958], "heat_of_solution_from_its_element_eV": 2.13, "chemical_potential_of_the_replaced_atom_for_that_heat_from_its_element_eV": -3.26, "heat_of_solution_at_saturation_eV": 3.06, "change_of_volume_Å3_per_solute_atom": 22.6}, "structure": {"cell": {"a": 3.213, "c": 55.348}, "sites": [["Al", "6c", 0, 0, 0.0627], ["Al", "6c", 0, 0, 0.1501], ["Al", "6c", 0, 0, 0.2252], ["Al", "6c", 0, 0, 0.3158], ["C", "3a", 0, 0, 0], ["C", "6c", 0, 0, 0.1901], ["N", "6c", 0, 0, 0.0958], ["N", "6c", 0, 0, 0.2826]], "relaxed_in": "r²SCAN", "starting_structure": "a measured one from the Crystallography Open Database"}, "ground_state": {"method": "r²SCAN", "program": "dft", "energy_above_hull_meV_per_atom": 116, "magnetic_order": "none"}, "notes_on_the_results": {"notes": ["Its heat of solution on N1 is 2.13 eV, counted from trigonal Te (space group P3_121). By these energies the host lies above a mixture of other phases, and so can't grow in equilibrium. The conditions that those would set stand in for its growth, and of them the one that favours the solute most is taken, with a chemical potential, counted from the element at 0 K, of −3.26 eV for N, in equilibrium with elemental Al and solid AlN from the Materials Project. The heat would be 3.49 eV on C2, 3.60 eV on N2, 3.79 eV on Al2, 4.13 eV on Al4, 5.79 eV on Al3, 6.26 eV on Al1 and 6.42 eV on C1, in the growth that favours each. So those differences needn't be site preferences. The Te prefers the site of N1 to that of C2 by 1.36 eV where the host is grown poorest in N or C, and the site of N1 to that of Al2 by 1.27 eV where it is poorest in Al. At saturation the heat on N1 is 3.06 eV, with chemical potentials, counted from the elements at 0 K, of −0.94 eV for Te and −3.26 eV for N, in equilibrium with elemental Al, solid AlN from the Materials Project and solid Al₂Te₃ from the Materials Project. The higher the heat at saturation, the less dissolves. The host lies 116 meV per atom above its competing phases of other formulas, and is taken as level with them for the chemical potentials, which is a convention: setting them by the host and some of those phases could move a heat by many times that much.", "With the Te on N1, relaxing moves the nearest atoms: 4 Al by 0.52 Å outwards on average. The Te stays on the site, and as nearest neighbours has 4 Al at 2.39 to 2.49 Å. By the cell's stress and the host's bulk modulus, each atom of Te would swell the crystal by 22.6 Å³, or 205% of a mean atom's volume. For the fixed cell's strain, 0.17 eV has been taken off its energy there. For a large misfit, larger cells changed the heats by up to 0.2 eV in our three tests, and may change them by more. This state has no moments, and no run started with one on the solute.", "On N2 the Te would change the volume by +24.8 Å³, and has 4 Al at 2.36 to 2.47 Å.", "With the Te on C2 or Al2 or Al4, a check fails. It seems to shift the Fermi level of so small a supercell, which can make its energy far too high. That bears only on a much dearer site's figure.", "No site between the atoms was calculated. Each cell was relaxed again after the Te had been pushed 0.3 Å off its place, so that no symmetry could hold it. That gained no more than 0.02 eV. A lower form may still have been missed. Zero-point motion and the entropy of vibrations are left out."]}, "run_times": {"this_property": ["Choice of a supercell: 1 s on 16 vCPUs (AMD EPYC).", "r²SCAN single point (15 atoms, 1,029 k-points): 22 s on 16 vCPUs (AMD EPYC).", "r²SCAN single point, 10 runs: from 18 s (15 atoms, 1,029 k-points) to 4.1 min (105 atoms, 147 k-points) on 16 vCPUs (AMD EPYC), summing to 28 min.", "r²SCAN relaxation in a fixed cell, 24 runs (105 atoms, 24 k-points): from 37 s (5 steps) to 2.3 min (12 steps) on 16 vCPUs (AMD EPYC), summing to 30 min.", "Together these used 16 vCPU-hours.", "Its runs, timed or not, include those on the perfect crystal, but not any shared ones behind its elements' energies and its competing phases."]}}